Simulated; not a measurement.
{"formula": "Cs2CaCe2S6", "space_group": "C2/m", "property": "effective masses", "method": {"name": "r²SCAN+rVV10 without spin–orbit coupling or phonons, as the bare bands' conductivity masses, averaged over each edge's carriers at 300 K", "program": "The DFT code and BoltzTraP2 26.3.1"}, "notes": ["A carrier's mass is the harmonic mean over directions.", "The distance to the next band is the least at one k-point, among the states within 0.1 eV of the edge.", "A density-of-states mass gives the effective density of states at 300 K, and can lie under the conductivity mass where a band isn't parabolic.", "Values are capped at 50 mₑ. A heavier mass is only rough, and the interpolation's noise can make it far too light.", "Coordinates of k are in the reciprocal axes of the conventional cell.", "The remaining notes are on the crystal's structure and ground state.", "r²SCAN leaves the 4f electron of trivalent Ce at the Fermi level, which can make an insulator a metal. A partly filled 4f shell has several states in r²SCAN, and a calculation can end in one that is up to 0.1 eV per atom above the lowest.", "The gap in r²SCAN+rVV10 is typically 20 to 30% too narrow, by our tests."], "caution": "Some of these results are doubtful; see the notes after them.", "structure": {"cell": {"a": 7.083, "b": 12.307, "c": 8.414, "beta": 105.46}, "sites": [["Cs", "4g", 0, 0.1623, 0], ["Ca", "2c", 0, 0, 0.5], ["Ce", "4h", 0, 0.3342, 0.5], ["S", "4i", 0.2887, 0, 0.3211], ["S", "8j", 0.2291, 0.1745, 0.6782]], "relaxed_in": "r²SCAN+rVV10", "starting_structure": "a calculated one from the Alexandria database"}, "values": {"electron_mass_mₑ": "over 50", "electron_masses_by_direction_mₑ": {"along b": "over 50", "along a": "over 50", "normal to the ab plane": "over 50"}, "electron_density_of_states_mass_mₑ": 27, "effective_density_of_conduction_states_at_300_K_per_cm3": 3.4e+21, "conduction_bottom_at": "zone-boundary point k = (0, 0, 0.5)", "distance_to_the_next_conduction_band_eV": 0.0, "hole_mass_mₑ": 2.5, "hole_masses_by_direction_mₑ": {"along b": 1.8, "normal to the bc plane": 2.1, "along c": 5.7}, "hole_density_of_states_mass_mₑ": 4.4, "effective_density_of_valence_states_at_300_K_per_cm3": 2.3e+20, "valence_top_at": "zone-boundary point k = (0.5, 0.5, 0)", "distance_to_the_next_valence_band_eV": 0.04}, "ground_state": {"method": "r²SCAN+rVV10", "program": "dft", "energy_above_hull_meV_per_atom": 32, "magnetic_order": "none"}, "notes_on_the_results": {"notes": ["Electrons, whose edge lies at the zone-boundary point k = (0, 0, 0.5): 73 mₑ along b, 75 along a and 3700 normal to the ab plane, with a harmonic mean of 110. Their density-of-states mass, with all bands and valleys, is 26.5 mₑ. At the edge's own wavevector, the next band lies 0.07 eV higher. Among the states within 0.1 eV of the edge, that vertical distance falls to zero.", "The conduction band may be cerium's 4f, which r²SCAN misplaces.", "The remaining notes are on the crystal's structure and ground state.", "Its Ce comes out tetravalent, with no moment, which is doubtful in a compound without N, O, F or Cl: in our tests Ce was trivalent in all 30 such compounds that had a gap and a measured structure, though most of their formulas ask for that. So the real crystal, if it exists, may have moments on Ce, and then a narrower gap or none, whatever the method's usual error."], "on_the_method": {"known_error": "We have no test on bands as narrow as its electrons', whose masses depend strongly on the functional, and whose real carriers often hop as small polarons."}}, "run_times": {"this_property": ["r²SCAN+rVV10 single point with band energies, 5 runs (11 atoms, 30 k-points): from 9 s (bands at 55 k-points) to 21 s (bands at 320 k-points) on 16 vCPUs (AMD EPYC), summing to 85 s.", "BoltzTraP2, band interpolation and Boltzmann transport (11 atoms, 18 bands, 574 irreducible k-points): 12 s on 4 vCPUs (AMD EPYC).", "Together these used 23 vCPU-minutes."]}}